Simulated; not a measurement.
{"formula": "C12H9BrN2O2S", "space_group": "P-1", "property": "orbital make-up of the electronic states", "method": {"name": "r²SCAN+rVV10, with Löwdin's projections of the states", "program": "our DFT code", "known_error": "In our tests on 61 crystals, our DFT code and VASP agreed within 0.05 eV on a centre and 1 point on a share nine times in ten, but another choice of orbitals often changes a share by 10 to 60% of itself, and typically moves a centre by 0.1 eV, or by 0.3 for an early metal's d and 0.7 for a metal's p."}, "notes": ["Our DFT code projects the states on free atoms' orbitals, made orthogonal by Löwdin's method, and our own script averages over energy, so counts and shares are approximate.", "A shell's centre is the mean energy of the middle 80% of its filled states, over all its element's atoms, and its marks are the means around their 10% and 90% points. Its count includes its share of the bonds, so a formally empty shell has one too.", "Energies are from the valence-band top, and states are counted down to −12 eV. A shell may have gaps between its marks, so its centre is a mean and needn't be a level. Weight in a distant band can pull a mark far out, and the centre too.", "The shares of the highest filled and the lowest empty state are means over any states that are degenerate with them. Those within 0.3 eV can differ, since a flatter band nearby can outweigh that state.", "The rest of the states lies in shells that aren't named, such as most elements' outer s, or in no orbital, as between the atoms.", "These states are calculated without spin–orbit coupling, which would split Br 4p.", "The remaining notes are on the crystal's structure and ground state.", "In a crystal of molecules, the gap in r²SCAN+rVV10 was typically 35 to 45% narrower than by G₀W₀ in our tests."], "caution": "Some of these results are doubtful; see the notes after them.", "structure": {"cell": {"a": 7.267, "b": 7.972, "c": 10.074, "alpha": 99.19, "beta": 88.73, "gamma": 91.43}, "sites": [["C", "2i", 0.0018, 0.1367, 0.3813], ["C", "2i", 0.0226, 0.1821, 0.1484], ["C", "2i", 0.0447, 0.5907, 0.3187], ["C", "2i", 0.0499, 0.743, 0.0839], ["C", "2i", 0.0804, 0.8543, 0.7393], ["C", "2i", 0.1034, 0.3536, 0.8827], ["C", "2i", 0.1058, 0.4243, 0.765], ["C", "2i", 0.1911, 0.1629, 0.3965], ["C", "2i", 0.1947, 0.6872, 0.2851], ["C", "2i", 0.1976, 0.7663, 0.1729], ["C", "2i", 0.2137, 0.2052, 0.165], ["C", "2i", 0.2963, 0.1972, 0.2875], ["H", "2i", 0.046, 0.5265, 0.4053], ["H", "2i", 0.0837, 0.8885, 0.5345], ["H", "2i", 0.2061, 0.8585, 0.9575], ["H", "2i", 0.2279, 0.8741, 0.7492], ["H", "2i", 0.2262, 0.4985, 0.7423], ["H", "2i", 0.2543, 0.1565, 0.4918], ["H", "2i", 0.3349, 0.4931, 0.9582], ["H", "2i", 0.317, 0.8407, 0.1496], ["H", "2i", 0.4437, 0.219, 0.2951], ["O", "2i", 0.3557, 0.0889, 0.9312], ["O", "2i", 0.471, 0.6858, 0.919], ["N", "2i", 0.0762, 0.8115, 0.9661], ["N", "2i", 0.2511, 0.3922, 0.9716], ["S", "2i", 0.355, 0.2413, 0.0302], ["Br", "2i", 0.4075, 0.7058, 0.3938]], "relaxed_in": "r²SCAN+rVV10", "starting_structure": "a measured one from the Crystallography Open Database"}, "values": {"filled_shells": {"C 2p": {"electrons_per_atom": 2.7, "centre_eV": -5.66, "lower_mark_eV": -10.2, "upper_mark_eV": -1.8}, "H 1s": {"electrons_per_atom": 0.6, "centre_eV": -6.94, "lower_mark_eV": -10.6, "upper_mark_eV": -4.4}, "O 2p": {"electrons_per_atom": 4.8, "centre_eV": -4.97, "lower_mark_eV": -8.5, "upper_mark_eV": -3.3}, "N 2p": {"electrons_per_atom": 3.7, "centre_eV": -6.37, "lower_mark_eV": -10.8, "upper_mark_eV": -1.3}, "S 3p": {"electrons_per_atom": 1.4, "centre_eV": -8.59, "lower_mark_eV": -11.0, "upper_mark_eV": -5.4}, "Br 4p": {"electrons_per_atom": 5.0, "centre_eV": -3.24, "lower_mark_eV": -6.2, "upper_mark_eV": -1.9}}, "shares_within_0.3_eV_of_the_valence_band_top_percent": {"C 2p": 60, "N 2p": 34, "O 2p": 2, "Br 4p": 1, "the rest": 2}, "shares_within_0.3_eV_of_the_conduction_band_bottom_percent": {"C 2p": 84, "O 2p": 3, "S 3p": 3, "N 2p": 1, "H 1s": 1, "the rest": 8}, "shares_of_the_highest_filled_state_percent": {"C 2p": 60, "N 2p": 34, "O 2p": 3, "Br 4p": 1, "the rest": 2}, "shares_of_the_lowest_empty_state_percent": {"C 2p": 86, "S 3p": 3, "O 2p": 3, "N 2p": 1, "the rest": 7}}, "ground_state": {"method": "r²SCAN+rVV10", "program": "our DFT code", "energy_above_hull_meV_per_atom": 297, "magnetic_order": "none"}, "notes_on_the_results": {"notes": ["What a shell has below the lowest energy that is counted, as in the 2s bands of N, O and F, is left out, so its count can be short. That limit may run through a band here, so the marks and centres of C 2p, H 1s, N 2p and S 3p may depend on it.", "The remaining notes are on the crystal's structure and ground state.", "Its volume ends 6% smaller than in the measured structure from which it began. The calculation leaves out thermal and zero-point expansion."]}, "run_times": {"this_property": ["Our DFT code, r²SCAN+rVV10 single point with density of states (54 atoms, 48 k-points, 336-point k-mesh for the density of states): 1.7 min on 16 vCPUs (AMD EPYC)."]}}